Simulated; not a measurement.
{"material": "amorphous ZrSiO₄", "defect": "H in place of O", "method": "These results are calculated by density functional theory, in the hybrid HSE06 unless a key names another functional. The film is modelled by 6 periodic cells, with no surface, which were chosen from 8 for a low energy, a wide gap and few dangling bonds. First the learned potential PET-MAD-S 1.6 quenched them from the melt at about 70 K/ps, with springs to keep hot anions from pairing. r²SCAN then aged each by keeping whichever of over 100 local disturbances lowered it, and r²SCAN+rVV10 relaxed it to zero stress. Plain r²SCAN then relaxed its atoms once more. Each site is a random O atom of a cell. The film only relaxes about the defect, and isn't melted or annealed with it, so an impurity that was there during growth may be bonded otherwise. Our plane-wave PAW DFT code relaxed each charge at fixed volume and spin, first in r²SCAN (500 eV) from distorted starts and from the neighbouring charges' structures, and then in HSE06 (450 eV) from the best of those, at Γ. Spin–orbit coupling and zero-point motion are left out. Charged cells have Kumagai and Oba's correction, and vertical levels that of Gake et al., both in our own code, with the film's dielectric constants from perturbation theory in r²SCAN, at Γ in one to three of its cells.", "known_error": "In our tests, mostly on vacancies, H and main-group guests in oxides and nitrides, a site's thermodynamic level in HSE06 moved by 0.05 eV in VASP at the same structures (root mean square), by 0.2 in a cell four times as large, and by 0.2 with 60% more starts, which moved a mean of six sites by 0.1. Most hardly moved, and a few by 1 eV or more. Those starts moved HSE06's vertical levels by 0.4 eV, and formation energies in both HSE06 and r²SCAN by 0.2, apart from two sites in Si₃N₄. Where we compared them, HSE06's gaps of such cells lay from about 1.5 eV under measured ones (SiO₂ and AlN) to about 1 over (Nb₂O₅), so whether a level near an edge is in a real film's gap isn't settled.", "check_against_measurements": "In HSE06, eleven vertical levels in amorphous oxides were 0.9 eV from measured absorption, photoemission and detrapping energies (root mean square), which misses our bar of 0.6, though an absorption also has the attraction that these leave out. The error in a change was 1.2 eV, against 2.1 for predicting none. HSE06's thermodynamic levels in two silicate glasses failed against redox potentials in melts: under 80% of pairs were in order, and changes were worse than predicting none. A melt compensates each charge and these cells don't, and the errors follow the defect's charge, by about 1 eV for each unit.", "definitions": "A level is the Fermi level at which two relaxed charges are equal in energy, whatever barrier lies between them. A vertical level keeps the atoms of its first charge, and has no attraction between electron and hole. Each method's edges are its own highest filled and lowest empty levels of the same cell with nothing added. They can be tail states, and they and the film's own traps can lie on the miscoordinated atoms that a fast quench leaves. U is the level at which a charge gains an electron less that at which it loses one. It is given only at sites where every carrier is on or beside the defect, so its mean needn't be the difference of the mean levels. A carrier counts as spread if under about half of it lies in a sphere of 15 atoms' volume. So small a cell can't hold a shallow, hydrogen-like state. A state with no unpaired electron is spin-restricted. Each method has its own state of each charge, which is the lowest that it found, except that one with a spread carrier has to be 0.7 eV lower to count, and one with a carrier trapped elsewhere 0.5 eV. Charges that weren't tried can be lower, as the film itself can trap further carriers. A bond is any contact within 0.45 Å of the covalent radii's sum that no third atom bridges at over 80°. Formation energies have the Fermi level at the method's own valence edge, and exchange atoms with H₂ molecules and O₂ molecules. They leave out what the glass itself gained, where undoing the defect shows a gain. An atom's spin or share is that in its Voronoi cell.", "charges_tried": ["+1", "0", "−1"], "site": "1 of 6", "place_angstrom": [2.23, 10.15, 1.15], "bonds_of_the_O_that_was_there_in_r2scan": "Si at 1.66, Si at 1.67, Zr at 2.38 Å", "the_host_cells_atoms_by_number_of_bonds_in_r2scan": {"O": {"2": 33, "3": 36, "4": 3}, "Si": {"4": 18}, "Zr": {"5": 2, "6": 8, "7": 8}}, "structure_before_relaxing_made_from_the_r2scan_host": {"lattice_angstrom": [[11.084, 0.265, -0.068], [0.266, 10.973, -0.042], [-0.077, -0.032, 11.637]], "positions_angstrom": {"O1": [9.82, 7.13, 3.69], "O2": [6.81, 10.39, -0.11], "O3": [0.65, 6.3, 7.88], "O4": [3.04, 5.74, 3.39], "O5": [5.1, 5.88, 1.93], "O6": [3.77, 9.4, 2.96], "O7": [9.84, 10.8, 1.28], "O8": [6.15, 8.23, 4.03], "O9": [10.54, 1.87, 10.4], "O10": [9.14, 4.56, 3.2], "O11": [3.61, 0.54, 6.44], "O12": [2.41, 5.33, 5.92], "O13": [9.44, 2.36, 5.81], "O14": [3.63, 9.75, 8.67], "O15": [0.62, 1.64, 1.38], "O16": [1.26, 1.11, 7.42], "O17": [5.19, 9.36, 6.3], "O18": [3.4, 1.99, 8.78], "O19": [8.19, 1.02, 10.53], "O20": [6.31, 7.93, 1.06], "O21": [9.7, 0.48, 8.25], "O22": [0.41, 2.14, 4.1], "O23": [9.75, 4.09, 0.67], "O24": [5.47, 8.5, 10.26], "O25": [9.22, 1.44, 3.34], "O26": [6.6, 11.03, 8.93], "O27": [5.15, 2.72, 3.49], "O28": [2.81, 7.47, 1.52], "O29": [5.91, 5.91, 10.99], "O30": [4.7, 3.52, 0.77], "O31": [2.58, 11.62, 3.25], "O32": [3.21, 5.61, 11.14], "O33": [-0.2, 10.83, 5.17], "O34": [10.44, 7.26, 10.0], "O35": [5.66, 1.77, 10.92], "O36": [8.77, 8.61, 8.5], "O37": [7.02, 0.33, 2.56], "O38": [8.23, 7.01, 6.43], "O39": [6.8, 1.05, 5.56], "O40": [7.72, 5.67, 1.35], "O41": [0.64, 8.27, 0.5], "O42": [2.64, 7.86, 10.18], "O43": [11.5, 5.07, 9.98], "O44": [0.98, 8.96, 3.02], "O45": [5.12, 11.03, 4.19], "O46": [3.79, 7.74, 5.06], "O47": [10.28, 8.83, 6.35], "O48": [7.5, 3.05, 1.66], "O49": [4.28, 0.6, 1.42], "O50": [0.59, 4.91, 3.74], "O51": [8.47, 2.7, 8.61], "O52": [1.67, 10.47, 10.31], "O53": [1.19, 5.09, 0.95], "O54": [7.66, 9.38, 6.22], "O55": [7.71, 4.5, 6.45], "O56": [4.53, 4.56, 9.02], "O57": [5.95, 7.52, 7.99], "O58": [5.62, 3.04, 6.74], "O59": [8.12, 8.2, 10.94], "O60": [3.11, 2.89, 6.31], "O61": [2.38, 3.17, 2.58], "O62": [5.27, 5.6, 5.72], "O63": [3.52, 6.6, 7.83], "O64": [8.94, 9.84, 3.62], "O65": [9.41, 5.48, 8.22], "O66": [10.05, 5.34, 5.6], "O67": [1.21, 8.91, 8.28], "O68": [1.12, 7.1, 4.92], "O69": [1.86, 9.39, 5.95], "O70": [2.33, 3.05, 11.3], "O71": [10.15, 9.88, 10.37], "Si72": [9.38, 8.56, 10.0], "Si73": [1.81, 5.68, 4.46], "Si74": [3.42, 10.78, 2.12], "Si75": [9.24, 1.53, 9.41], "Si76": [8.89, 5.51, 6.68], "Si77": [2.78, 1.64, 7.34], "Si78": [8.79, 8.51, 6.91], "Si79": [10.12, 5.56, 3.99], "Si80": [6.32, 6.26, 0.89], "Si81": [6.64, 0.58, 10.47], "Si82": [10.74, 6.03, 8.91], "Si83": [1.71, 8.65, 1.64], "Si84": [10.19, 1.62, 4.61], "Si85": [8.52, 4.29, 1.71], "Si86": [2.29, 9.29, 9.44], "Si87": [1.38, 1.95, 2.82], "Si88": [8.92, 11.12, 2.53], "Si89": [6.65, 8.75, 11.36], "Zr90": [0.4, 3.31, -0.05], "Zr91": [5.95, 7.39, 5.97], "Zr92": [6.93, 10.21, 4.43], "Zr93": [1.34, 6.52, 11.27], "Zr94": [3.6, 9.84, 5.12], "Zr95": [5.77, 2.05, 1.76], "Zr96": [4.45, 6.58, 9.76], "Zr97": [10.69, 8.82, 4.27], "Zr98": [4.88, 1.88, 5.24], "Zr99": [4.35, 7.42, 3.09], "Zr100": [1.96, 7.36, 6.81], "Zr101": [3.2, 4.63, 1.51], "Zr102": [4.08, 3.05, 10.37], "Zr103": [0.37, 10.51, 7.14], "Zr104": [11.0, 0.06, 11.61], "Zr105": [4.13, 4.61, 6.97], "Zr106": [7.69, 2.56, 6.78], "Zr107": [5.52, 9.49, 8.31], "H108": [2.23, 10.15, 1.15]}}, "gap_in_hse06_ev": 5.65, "gap_in_r2scan_ev": 4.43, "levels": [{"charges": "+1/0", "above_valence_edge_in_hse06_ev": 4.8, "below_conduction_edge_in_hse06_ev": 0.85, "above_valence_edge_in_r2scan_ev": 3.95, "notes_on_hse06": ["Here a carrier lies mainly on the film's atoms beyond the defect's first neighbours at charge 0, in a trap that the film has anyway or that the defect made."]}, {"charges": "0/−1", "above_valence_edge_in_hse06_ev": 4.59, "below_conduction_edge_in_hse06_ev": 1.07, "above_valence_edge_in_r2scan_ev": 3.85, "notes_on_hse06": ["Here a carrier lies mainly on the film's atoms beyond the defect's first neighbours at charge 0, in a trap that the film has anyway or that the defect made."]}, {"charges": "+1/−1", "above_valence_edge_in_hse06_ev": 4.69, "below_conduction_edge_in_hse06_ev": 0.96, "above_valence_edge_in_r2scan_ev": 3.9}], "vertical_levels": [{"from_charge": "−1", "to_charge": "0", "above_valence_edge_in_hse06_ev": 2.14, "below_conduction_edge_in_hse06_ev": 3.51}], "states_in_hse06": [{"charge": "+1", "unpaired_electrons": 0, "lowest_of_the_charges_tried_at_fermi_levels": "below 4.69 eV", "formation_energy_in_hse06_ev": 0.69, "formation_energy_in_r2scan_ev": 1.69, "correction_included_in_hse06_ev": 0.05, "bonds_of_the_added_H": "Si at 1.49, Zr at 2.44 Å", "unpaired_electrons_tried_in_either_method": [0], "starts": {"HSE06": 1, "r²SCAN": 10}, "largest_force_ev_per_angstrom": 0.021, "relaxed_positions_of_atoms_that_moved_over_0.15_angstrom": {"O44": [1.01, 9.1, 3.08], "O45": [5.0, 11.06, 4.04], "O52": [1.7, 10.4, 10.53], "Si74": [4.03, 10.98, 2.67], "Si83": [1.75, 8.81, 1.69]}}, {"charge": "0", "unpaired_electrons": 1, "carriers": "some trapped elsewhere in the film", "formation_energy_in_hse06_ev": 5.49, "formation_energy_in_r2scan_ev": 5.64, "bonds_of_the_added_H": "Si at 1.49 Å", "atoms_with_most_spin": [{"atom": "Zr99", "spin": 0.6, "from_the_added_atom_angstrom": 4.0, "bonds": "O at 2.06, O at 2.13, O at 2.21, O at 2.25, O at 2.31, O at 2.34, O at 2.68 Å"}, {"atom": "Zr91", "spin": 0.1, "from_the_added_atom_angstrom": 6.5, "bonds": "O at 1.93, O at 2.03, O at 2.14, O at 2.14, O at 2.22, O at 2.39 Å"}], "other_minima": [{"uncorrected_energy_over_this_in_hse06_ev": 0.3, "unpaired_electrons": 1}, {"uncorrected_energy_over_this_in_hse06_ev": 0.82, "unpaired_electrons": 1, "carriers": "on or beside the defect"}], "unpaired_electrons_tried_in_either_method": [1], "starts": {"HSE06": 4, "r²SCAN": 17}, "largest_force_ev_per_angstrom": 0.037, "relaxed_positions_of_atoms_that_moved_over_0.15_angstrom": {"O1": [9.92, 7.22, 3.61], "O6": [3.62, 9.41, 3.0], "O7": [9.69, 10.79, 1.25], "O15": [0.64, 1.45, 1.33], "O17": [5.36, 9.5, 6.22], "O28": [2.71, 7.6, 1.59], "O31": [2.71, 11.74, 3.28], "O32": [3.23, 5.82, 11.28], "O34": [10.49, 7.14, 10.14], "O36": [8.86, 8.47, 8.48], "O41": [0.77, 8.71, 0.67], "O43": [11.22, 4.67, 9.82], "O44": [1.03, 9.32, 3.13], "O45": [5.0, 11.03, 4.07], "O46": [3.86, 7.76, 5.2], "O49": [4.44, 0.57, 1.47], "O52": [1.72, 10.49, 10.47], "O53": [1.17, 5.2, 0.82], "O54": [7.86, 9.57, 6.25], "O57": [5.79, 7.55, 7.91], "O61": [2.22, 3.18, 2.41], "O62": [5.24, 5.53, 5.88], "O63": [3.4, 6.54, 7.92], "O65": [9.32, 5.62, 8.19], "Si74": [4.03, 11.0, 2.72], "Si83": [1.95, 9.04, 1.84], "Zr93": [1.46, 6.89, 11.58], "Zr94": [3.56, 9.74, 5.23], "Zr99": [4.56, 7.41, 3.02], "H108": [2.44, 10.28, 1.19]}}, {"charge": "−1", "unpaired_electrons": 0, "carriers": "on or beside the defect", "lowest_of_the_charges_tried_at_fermi_levels": "above 4.69 eV", "formation_energy_in_hse06_ev": 10.08, "formation_energy_in_r2scan_ev": 9.5, "correction_included_in_hse06_ev": 0.19, "bonds_of_the_added_H": "Si at 1.45 Å", "shortest_new_or_shortened_unbridged_contacts_between_the_films_cations": ["Si83–Zr104 at 2.74 Å"], "other_minima": [{"uncorrected_energy_over_this_in_hse06_ev": 0.46, "unpaired_electrons": 0}], "unpaired_electrons_tried_in_either_method": [0, 2], "starts": {"HSE06": 2, "r²SCAN": 20}, "largest_force_ev_per_angstrom": 0.028, "relaxed_positions_of_atoms_that_moved_over_0.15_angstrom": {"O4": [2.91, 5.78, 3.24], "O6": [3.96, 9.47, 2.85], "O7": [9.68, 10.83, 1.27], "O8": [6.29, 8.36, 4.09], "O14": [3.55, 9.67, 8.8], "O17": [4.97, 9.29, 6.33], "O19": [8.23, 0.88, 10.48], "O26": [6.59, 10.86, 8.92], "O27": [5.22, 2.82, 3.63], "O28": [2.57, 7.77, 1.43], "O31": [2.59, 11.48, 3.08], "O32": [3.18, 5.65, 11.34], "O35": [5.72, 1.7, 10.81], "O41": [0.17, 7.55, 1.0], "O42": [2.44, 7.75, 10.23], "O44": [0.97, 9.08, 3.12], "O46": [3.79, 7.77, 4.79], "O49": [4.52, 0.73, 1.52], "O52": [1.62, 10.38, 10.46], "O53": [1.21, 4.87, 0.98], "O56": [4.37, 4.52, 9.1], "O57": [6.05, 7.57, 7.88], "O59": [8.03, 8.06, 10.89], "O61": [2.45, 3.03, 2.62], "O71": [10.18, 9.65, 10.52], "Si72": [9.35, 8.41, 10.03], "Si74": [3.6, 10.79, 1.95], "Si83": [1.17, 8.76, 1.52], "Si86": [2.19, 9.22, 9.54], "Zr93": [1.2, 6.44, 11.46], "Zr95": [5.87, 2.15, 1.91], "Zr96": [4.28, 6.5, 9.89], "Zr99": [4.1, 7.46, 2.82], "Zr101": [3.21, 4.45, 1.48], "Zr102": [4.13, 2.9, 10.36], "Zr104": [10.83, 0.05, 11.63], "H108": [2.86, 10.38, 0.77]}}]}